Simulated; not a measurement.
{"formula": "Zr2NiP2", "space_group": "P6_3/mmc", "property": "Seebeck coefficient against doping and temperature", "of": {"carriers": "holes"}, "method": {"name": "Boltzmann equation at a constant relaxation time, on HSE06's bands with spin–orbit coupling, as our own script fitted them to its levels and r²SCAN's", "program": "The DFT code and BoltzTraP2 26.3.1", "known_error": "In our tests on five undoped semimetals at 300 K, it had the wrong sign in two, and missed the measured coefficients by 8 to 79 μV/K, while it gave another, Fe₂VAl, a false gap of about 1 eV. In later tests with the DFT code on ScAs and WSi₂, whose bands overlap by over 1 eV, it had the right signs, and missed their small coefficients by up to 7 μV/K. Our only test on a doped crystal whose bands overlap by over 0.1 eV in r²SCAN was Cu₃SbSe₄, which is really a semiconductor, and there it missed measured coefficients by up to 370 μV/K. Our checks add no k-points between the lines that a note describes, so a value can occasionally be off by several times what they show, above all where many bands cross near an edge, as in a supercell."}, "notes": ["Each mass is that of one parabolic band with as many holes and the same conductivity or Seebeck coefficient. Those are of the holes alone, and count the undoped crystal's own among them.", "The values without an axis are for grains of all orientations side by side.", "While one sign of carrier conducts, the coefficient depends on how the relaxation time changes with energy, and not on its length. The second set of values has scattering in proportion to the density of states, which in doped crystals missed measurements by more, nearly always falling short, and sometimes had the wrong sign. Among undoped semimetals it had the measured sign in CoSi, NbP, NbAs, TaAs and ScAs, but on r²SCAN's bands not in Fe₂VAl.", "Doping only moves the Fermi level in the static crystal's bands, which is crude at 10²¹ per cm³. Phonon drag and polarons are left out, and whether the crystal can be so doped or so heated isn't calculated."], "caution": "Some of these results are doubtful; see the notes after them.", "structure": {"cell": {"a": 3.753, "c": 13.162}, "sites": [["Zr", "4f", "1/3", "2/3", 0.6102], ["Ni", "2b", 0, 0, 0.25], ["P", "2a", 0, 0, 0], ["P", "2c", "1/3", "2/3", 0.25]], "relaxed_in": "r²SCAN", "starting_structure": "a calculated one from the Materials Project"}, "values": {"net_doping_per_cm3": [1e+18, 1e+19, 1e+20, 1e+21], "seebeck_coefficient_microvolt_per_K": {"300 K": [-7, -7, -5, 0], "600 K": [-16, -16, -14, 0], "900 K": [-23, -23, -21, -2]}, "seebeck_coefficient_with_scattering_by_density_of_states_microvolt_per_K": {"300 K": [-2, -2, 0, -6], "600 K": [-6, -6, -5, -7], "900 K": [-8, -8, -8, -5]}, "seebeck_coefficient_by_axis_microvolt_per_K": {"a": {"300 K": [-7, -7, -5, 2], "600 K": [-14, -14, -12, 4], "900 K": [-18, -18, -16, 3]}, "c": {"300 K": [-7, -7, -6, -7], "600 K": [-21, -21, -19, -10], "900 K": [-34, -34, -32, -15]}}, "conductivity_over_relaxation_time_1e18_per_ohm_m_s": {"300 K": [140, 140, 140, 130], "600 K": [140, 140, 140, 130], "900 K": [150, 150, 150, 140]}, "conductivity_over_relaxation_time_by_axis_1e18_per_ohm_m_s": {"a": {"300 K": [140, 140, 140, 140], "600 K": [150, 150, 140, 140], "900 K": [150, 150, 150, 150]}, "c": {"300 K": [130, 130, 130, 120], "600 K": [130, 130, 130, 120], "900 K": [140, 140, 140, 120]}}, "undoped_seebeck_coefficient_microvolt_per_K": {"300 K": -7, "600 K": -16, "900 K": -23}, "undoped_seebeck_coefficient_with_scattering_by_density_of_states_microvolt_per_K": {"300 K": -2, "600 K": -6, "900 K": -8}, "undoped_seebeck_coefficient_by_axis_microvolt_per_K": {"a": {"300 K": -7, "600 K": -14, "900 K": -18}, "c": {"300 K": -7, "600 K": -21, "900 K": -34}}, "undoped_conductivity_over_relaxation_time_1e18_per_ohm_m_s": {"300 K": 140, "600 K": 140, "900 K": 150}, "undoped_conductivity_over_relaxation_time_by_axis_1e18_per_ohm_m_s": {"a": {"300 K": 140, "600 K": 150, "900 K": 150}, "c": {"300 K": 130, "600 K": 130, "900 K": 140}}, "undoped_carriers_of_each_sign_per_cm3": {"300 K": 7.3e+20, "600 K": 7.8e+20, "900 K": 8.7e+20}, "fermi_level_below_the_valence_band_top_eV": {"300 K": [0.48, 0.49, 0.5, 0.61], "600 K": [0.49, 0.49, 0.5, 0.61], "900 K": [0.49, 0.49, 0.5, 0.61]}, "conductivity_mass_in_electron_masses": {"300 K": [0.48, 0.48, 0.48, 0.48], "600 K": [0.48, 0.48, 0.48, 0.5], "900 K": [0.5, 0.5, 0.5, 0.52]}, "seebeck_mass_in_electron_masses": {"300 K": [1.0, 1.0, 1.1, 0.98], "600 K": [0.97, 0.97, 0.99, 1.1], "900 K": [0.98, 0.98, 1.0, 1.1]}, "overlap_of_these_bands_eV": 0.89}, "ground_state": {"method": "r²SCAN", "program": "dft", "energy_above_hull_meV_per_atom": 0, "magnetic_order": "none"}, "notes_on_the_results": {"notes": ["The bands are r²SCAN's, corrected by a fit to HSE06's own levels at 52 k-points. Near the edges the fit misses a point that is left out of it by about 17 meV, on average.", "The bands have an overlap of 0.89 eV, against an overlap of 0.72 eV in r²SCAN with spin–orbit coupling. A narrow gap or an overlap can change much with the method, and these results with it.", "The sums count the calculated bands' states within 1.2 eV of the band edges, with BoltzTraP2's limit on the Fermi function's argument (fd._FD_XMAX) set to 60. For the second set, our script finds the mean squared velocity at each energy in bins of 0.005 meV, on up to eight randomly shifted k-meshes.", "BoltzTraP2 interpolated the bands from 2,116 k-points that symmetry leaves distinct, and misses further points in and around the overlap by about 5 meV. The crystal's lattice planes lie up to 13.2 Å apart, so each k-point near a band edge was put on a line of 12 across the zone, at right angles to those planes. As a check, the sums were repeated with lines of half as many, and with a Fourier series that is smoother from one line to the next, and on a coarser mesh of the interpolated bands, each time with other random shifts. That changes the given tables of Seebeck coefficients and conductivities by 3% or less, with a coefficient's size taken as at least 86 μV/K and at most 500.", "If the real crystal has a gap, even HSE06 may leave it too narrow or closed, since the structure was relaxed without one, which can move the bonds that set it.", "The undoped crystal's own electrons and holes change the coefficient by 10 μV/K or more up to 10²¹ per cm³ at 300 K, up to 10²¹ at 600 K and up to 10²¹ at 900 K, and the second set's often at heavier doping and lower temperature too. Those values, of which some even have their sign reversed, hang on the overlap, and on giving electrons and holes the same relaxation time.", "The undoped values hang on the overlap, and the coefficient above all on the assumption that electrons and holes have the same relaxation time.", "No doping that was calculated gives the coefficient the carriers' own sign, so they have no power factor."]}, "run_times": {"this_property": ["r²SCAN+SOC single point with band energies, 22 runs (10 atoms, 484 k-points): from 15 s (bands at 10 k-points) to 1.7 min (bands at 123 k-points) on 16 vCPUs, summing to 18 min.", "Gaussian-process model of a hybrid's correction to the bands, 4 runs: 2 s each on 4 vCPUs (AMD EPYC), summing to 8 s.", "HSE06+SOC single point with band energies, 3 runs (10 atoms, 50 k-points, light settings): from 7.8 min (bands at 12 k-points) to 10 min (bands at 18 k-points) on 16 vCPUs (AMD EPYC), summing to 26 min.", "BoltzTraP2, band interpolation and Boltzmann transport, 4 runs (10 atoms, 15 bands): from 55 s to 2.3 min (both of those: 2,116 irreducible k-points) on 4 vCPUs, summing to 6.9 min.", "Together these used 12 vCPU-hours."]}}